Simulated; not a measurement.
{"formula": "TaNi2Te3", "space_group": "P2_1/m", "property": "surface energy and work function", "of": {"face": "(2 0 -1)", "termination": "Te, with Te at 1.01 Å, Ni at 1.59 Å, TaTe at 2.26 Å and Ni at 2.55 Å beneath it as cut"}, "method": {"name": "r²SCAN+rVV10 on a slab", "program": "dft", "known_error": "In our r²SCAN tests, work functions were 0.2 eV too low on average and up to 0.7 (37 faces of 16 crystals), and five elements' mean surface energies within 21% of measurement; compounds' are untested."}, "notes": ["The slab has no spin, so any moment that Ni would take up at the face is left out.", "The surface stress is rough: in our test on one face of a metal, it went from 0.8 to 1.9 N/m with the mesh and the thickness.", "Layers, chains or molecules can stay where the learned potential left them, with forces under the limit, so the outer atoms' moves are unsure.", "The cut isn't flat, but goes round some atoms.", "The cut breaks 2.8 Ni–Ni (2.71 Å) and 2.8 Ni–Te (2.55 Å) bonds per nm², for the two new faces together.", "The slab is bare and stoichiometric. A learned potential (PET-OMat) chose its cut and starting positions, from which r²SCAN+rVV10 relaxed it. A reconstruction may have been missed, and no other thickness was tried.", "The values leave out spin–orbit coupling."], "structure": {"cell": {"a": 7.618, "b": 3.699, "c": 10.232, "beta": 108.59}, "sites": [["Ni", "2e", 0.0393, 0.25, 0.4325], ["Ni", "2e", 0.5965, 0.25, 0.0918], ["Ta", "2e", 0.2092, 0.25, 0.6995], ["Te", "2e", 0.5779, 0.25, 0.8385], ["Te", "2e", 0.7222, 0.25, 0.4964], ["Te", "2e", 0.948, 0.25, 0.1682]], "relaxed_in": "r²SCAN+rVV10", "starting_structure": "a calculated one from the Materials Project", "slab": {"atoms": 36, "thickness_A": 11.4, "surface_cell": {"a": 3.7, "b": 19.43, "gamma": 90.0}}}, "values": {"surface_energy_J_per_m2": 0.39, "work_function_eV": 4.85, "tensile_surface_stress_averaged_over_directions_N_per_m": 0.3, "outer_atoms_move_out_from_slab_middle_A": {"Te": -0.09}}, "ground_state": {"method": "r²SCAN+rVV10", "program": "dft", "energy_above_hull_meV_per_atom": 2, "magnetic_order": "none"}, "run_times": {"this_property": ["The learned potential PET-OMat, first guess at the structure, which DFT may not use (12 atoms): 8 s on 4 vCPUs (Intel Xeon).", "The learned potential PET-OMat, screening and relaxations of candidate slabs, 2 runs (at most 112 atoms): 1.8 min (1 face) and 3.4 min (15 faces) on 16 vCPUs.", "r²SCAN+rVV10 relaxation in a fixed cell (24 atoms, 40 k-points, cell with vacuum, 4 steps): 67 s on 16 vCPUs (Intel Xeon).", "r²SCAN+rVV10 single point (24 atoms, 90 k-points, cell with vacuum): 4 s on one H100 GPU.", "r²SCAN+rVV10 single point (12 atoms, 900 k-points): 22 s on 16 vCPUs (AMD EPYC).", "r²SCAN+rVV10 relaxation in a fixed cell (36 atoms, 20 k-points, cell with vacuum, 6 steps): 68 s on 16 vCPUs (AMD EPYC).", "r²SCAN+rVV10 single point, 2 runs: 36 s (12 atoms, 810 k-points) and 78 s (36 atoms, 45 k-points, cell with vacuum) on 16 vCPUs (AMD EPYC).", "Together these used 2.6 vCPU-hours and 4 s of an H100.", "These runs were for 2 cuts of its faces together."]}}